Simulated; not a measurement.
{"formula": "MoF5", "space_group": "Pbcm", "property": "magnetic ground state among collinear orders", "method": {"name": "r²SCAN+U+rVV10 (U = 2.7 eV on Mo)", "program": "dft", "known_error": "On oxides and halides with a U in our tests, it told rightly whether a magnet has a net moment or is an antiferromagnet in 158 of 184, missed measured ordered moments by 0.3 μB on average, and gave an order to 10 of 11 that really have none. Its competing phases and elements may have used any of our builds. Put on one zero, their energies agreed within 0.13 meV per atom in nine of ten, but about one magnetic run in fifty ended in another state."}, "notes": ["The moments are spins alone, and a site's is that within a sphere whose radius is about 0.4 of its atom's shortest bond. That holds only a third to three quarters of a 4d or 5d ion's spin.", "A label such as F4 counts that element's sites, in the structure's order.", "A U can give moments to a compound with one d electron that really has none, as it does the metal SrVO₃, and VO₂, whose ions really pair."], "caution": "Some of these results are doubtful; see the notes after them.", "structure": {"cell": {"a": 7.585, "b": 7.787, "c": 5.902}, "sites": [["Mo", "4d", 0.2402, 0.0869, 0.25], ["F", "4c", 0.1498, 0.25, 0], ["F", "4d", 0.0106, 0.02, 0.25], ["F", "4d", 0.4243, 0.235, 0.25], ["F", "8e", 0.3168, 0.5568, 0.5233]], "relaxed_in": "r²SCAN+U+rVV10 (U = 2.7 eV on Mo)", "starting_structure": "a guess, made by putting other elements into another crystal's structure, and relaxing or resizing it with learned potentials"}, "values": {"magnetic_order": "antiferromagnetic", "kind_of_order_is_decided_in_this_method": true, "net_moment_μB_per_formula_unit": 0.0, "site_moments_μB": {"Mo": [0.49, -0.49], "F4": [0.05, -0.05]}, "list_of_orders": [{"order": "the ground state's order (spins opposed in all of the Mo–Mo pairs at 3.90 Å, all at 4.88 Å, all at 5.11 Å and none at 5.33 Å)", "energy_meV_per_magnetic_atom": -9.5}, {"order": "spins opposed in all of the Mo–Mo pairs at 3.90 Å, none at 4.88 Å, all at 5.11 Å and all at 5.33 Å", "energy_meV_per_magnetic_atom": -9.5}, {"order": "spins opposed in all of the Mo–Mo pairs at 3.90 Å, all at 4.88 Å, none at 5.11 Å and none at 5.33 Å", "energy_meV_per_magnetic_atom": -9.4}, {"order": "spins opposed in all of the Mo–Mo pairs at 3.90 Å, none at 4.88 Å, none at 5.11 Å and all at 5.33 Å", "energy_meV_per_magnetic_atom": -9.4}, {"order": "parallel spins", "energy_meV_per_magnetic_atom": 0}]}, "ground_state": {"method": "r²SCAN+U+rVV10", "program": "dft", "energy_above_hull_meV_per_atom": 9}, "notes_on_the_results": {"notes": ["By their coarse meshes of k-points, the list's energies can be several meV off.", "The crystal lies 9 meV per atom above another structure of this formula, one from the Materials Project in space group C2/m.", "Spins are opposed in all of the Mo–Mo pairs at 3.89 Å and in all at 4.88 Å. The spins form alternating (001) layers, 3.0 Å apart. The pairs that F bridges at over 140° are Mo–F–Mo at 3.89 Å (141°), all opposed.", "This is the lowest state found from 20 collinear starts. The list's distances and energies, per Mo, are from rougher runs with fewer k-points, on the structure relaxed from parallel spins. With the two compared states relaxed and with the full k-points, this state lies 9.6 meV per Mo below parallel spins. The list leaves out further states, from −4.9 up.", "The electrons with a U may settle in several states, and this is the lowest that a search found in this cell.", "The gap in r²SCAN+U+rVV10 may be too narrow, but a U on Mo or W can also open a gap in a crystal that is really a metal."]}}